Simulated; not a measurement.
{"formula": "C16H16N2O4Zn", "space_group": "P2/c", "property": "Bader charges", "method": {"name": "r²SCAN+rVV10, with Bader's analysis of the density", "program": "our DFT code", "known_error": "In our tests on over 100 crystals, our DFT code's and VASP's mean charges of an element differed by 0.01 e in the median, and by about 0.3 e at most, in perchlorates, where our DFT code's match a calculation with all the electrons."}, "notes": ["Sites are numbered by element in the order of the structure's list, and are given only where an element's atoms differ by 0.05 e or more.", "A Bader charge is not an oxidation state: in a salt it's usually smaller, and in an alloy it also counts how the atoms share the space.", "Our own script averages the atoms' charges, and gives any maximum of the density on a bond between two like atoms of a non-metal or metalloid to those atoms.", "The remaining notes are on the crystal's structure and ground state.", "The gap in r²SCAN+rVV10 is typically 20 to 30% too narrow, by our tests."], "caution": "The crystal's structure or ground state is in some doubt; see the notes after the results.", "values": {"mean_charges_e": {"N": -1.35, "H": 0.07, "Zn": 1.31, "C": 0.33, "O": -1.28}, "charges_of_unlike_sites_e": {"H1": 0.03, "H2": 0.11, "H3": 0.02, "H4": 0.13, "H5": 0.07, "H6": 0.11, "H7": 0.07, "H8": 0.07, "C1": 1.71, "C2": -0.05, "C3": 0.53, "C4": 0.52, "C5": -0.02, "C6": -0.01, "C7": 0.0, "C8": -0.03}, "mean_basin_volumes_Å3": {"N": 14.4, "H": 6.1, "Zn": 11.7, "C": 10.0, "O": 17.8}}, "structure": {"cell": {"a": 9.106, "b": 5.522, "c": 17.401, "beta": 114.65}, "sites": [["N", "4g", 0.1645, 0.1115, 0.3322], ["H", "4g", 0.043, 0.272, 0.5355], ["H", "4g", 0.0625, 0.1722, 0.4159], ["H", "4g", 0.2443, 0.3615, 0.5586], ["H", "4g", 0.2765, -0.0272, 0.7546], ["H", "4g", 0.2016, 0.1351, 0.6203], ["H", "4g", 0.2386, 0.1244, 0.0229], ["H", "4g", 0.4556, 0.2859, 0.8512], ["H", "4g", 0.4593, 0.3907, 0.07], ["Zn", "2e", 0, 0.3392, 0.25], ["C", "4g", 0.1452, 0.5001, 0.143], ["C", "4g", 0.1624, 0.3058, 0.5862], ["C", "4g", 0.1538, 0.0699, 0.4055], ["C", "4g", 0.2719, 0.0165, 0.8143], ["C", "4g", 0.2503, 0.096, 0.964], ["C", "4g", 0.3706, 0.1892, 0.8687], ["C", "4g", 0.3609, 0.233, 0.9458], ["C", "4g", 0.4584, 0.41, 0.0076], ["O", "4g", 0.059, 0.4372, 0.6823], ["O", "4g", 0.2072, 0.2973, 0.1473]], "relaxed_in": "r²SCAN+rVV10", "starting_structure": "a measured one from the Crystallography Open Database"}, "ground_state": {"method": "r²SCAN+rVV10", "program": "our DFT code", "energy_above_hull_meV_per_atom": 174, "magnetic_order": "none"}, "notes_on_the_results": {"notes": ["The basins leave out 7% of the cell, where the density is under 0.001 electrons per bohr³.", "The remaining notes are on the crystal's structure and ground state.", "The crystal's relaxation moved far from the starting structure.", "Its volume ends 8% smaller than in the measured structure from which it began. The calculation leaves out thermal and zero-point expansion."]}, "run_times": {"this_property": ["Our DFT code, r²SCAN+rVV10 single point with Bader charges (78 atoms, 60 k-points): 48 s on 16 vCPUs (AMD EPYC)."]}}